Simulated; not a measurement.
{"material": "amorphous Ba₀.₅Zn₀.₅O₀.₇₃N₀.₁₈ on GaN", "family": "amorphous insulators on GaN and silicon carbide", "design": {"channel": "GaN", "host": "Ba", "guest": "Zn", "share": 0.5, "nitrogen": 0.2}, "what": "one cell of amorphous Ba₀.₅Zn₀.₅O₀.₇₃N₀.₁₈", "formula": "Ba29Zn29N10O43", "method": "Quenched from the melt with the learned potential PET-MAD, which also gave the vibrations, and relaxed with its cell in r²SCAN (our DFT code). The gap with vibrations is from one snapshot, so its difference from the gap at rest is noisy. A gap is at Γ. It passes over one filled level for every 20 anions, and up to as many empty ones that are spread over fewer than ten atoms. The optical permittivity is from r²SCAN in VASP.", "check_against_measurements": {"summary": "Barriers for holes were compared with 18 photoemission values from three groups, mostly of simple oxides on GaN. A change of insulator within one group's values was 0.63 eV off, against 1.03 eV for predicting no change, but among the metal oxides alone it was hardly better than predicting no change. Barriers for electrons failed the same check (1.6 eV off, no better than no change), and oxynitrides, the interface's own dipole and the other properties are unchecked.", "properties": {"barrier for holes": {"bar": "missed, with an error in a change of 0.63 eV, where 0.5 was allowed and predicting no change gives 1.03", "least_change_taken_as_resolved": "0.65 eV"}}, "failed": {"barrier for electrons": "an error in a change of 1.63 eV, against a bar of 0.50 and 1.60 for predicting no change"}}, "known_limit": "Against 12 measured cases on GaN and SiC, ten of this method's conduction edges were within about 0.8 eV, as often high as low. MgO's was about 3 eV too low, and that of an oxide of Al and Ti 1.5 eV too high. So a change in the barrier for electrons between insulators was no better than predicting none.", "caveats": ["By our own rule, a cell is partly crystallised if its cations' strongest Bragg peak is over half a perfect crystal's. Glassy ones have 0.15 to 0.4 of it, and some lie between.", "The hybrid's gaps of these glasses can miss those of real films by about 2 eV either way. Silica's is 9.9 eV against a measured 8.9 (Afanas'ev and Stesmans, 2000), and MgO's barriers on GaN are 2.3 eV for holes and 0.1 for electrons, against a measured 1.2 and 2.8 (Supardan and colleagues, 2019)."], "quench_ps": 14.7, "partly_crystallised": false, "density_g_cm3": 5.161, "optical_permittivity_zz": 3.97, "gap_ev": {"r2scan": 1.665, "hse06": 2.534, "dielectric_dependent_pbe0": 3.267, "dielectric_dependent_pbe0_with_vibrations": 3.115}, "cations": {"Ba": {"anions_around": 5.241, "median_bond_angstrom": 2.712}, "Zn": {"anions_around": 3.207, "median_bond_angstrom": 1.942}}, "largest_force_left_ev_angstrom": 0.052, "structure_from_learned_potential": {"lattice_angstrom": [[12.922, 0.0, 0.0], [0.0, 12.922, 0.0], [0.0, 0.0, 12.922]], "sites_fractional": [["Ba", 0.856, 0.8698, 0.0738], ["O", 0.7571, 0.5569, 0.9498], ["Zn", 0.0631, 0.0805, 0.7797], ["Zn", 0.8195, 0.3281, 0.6084], ["Zn", 0.7884, 0.7166, 0.2556], ["Ba", 0.7352, 0.1075, 0.5022], ["Ba", 0.6184, 0.6716, 0.0416], ["O", 0.849, 0.6051, 0.7336], ["Zn", 0.6966, 0.5465, 0.3936], ["N", 0.073, 0.7014, 0.6479], ["O", 0.8441, 0.9343, 0.4843], ["Ba", 0.1975, 0.9573, 0.9901], ["Zn", 0.8328, 0.071, 0.7441], ["O", 0.172, 0.2791, 0.283], ["O", 0.2961, 0.7671, 0.0215], ["O", 0.6923, 0.8, 0.1932], ["O", 0.9206, 0.3891, 0.5276], ["Zn", 0.0097, 0.648, 0.7643], ["Zn", 0.4002, 0.9737, 0.6835], ["Ba", 0.8817, 0.5787, 0.545], ["O", 0.8164, 0.586, 0.3145], ["N", 0.2989, 0.5003, 0.3521], ["Ba", 0.291, 0.4398, 0.6484], ["Ba", 0.6653, 0.9057, 0.826], ["O", 0.7075, 0.0168, 0.6772], ["O", 0.9791, 0.3433, 0.9732], ["O", 0.3863, 0.2997, 0.0931], ["Zn", 0.9418, 0.9361, 0.5886], ["O", 0.9343, 0.7552, 0.2152], ["O", 0.0313, 0.521, 0.1897], ["Ba", 0.1726, 0.9125, 0.6621], ["Zn", 0.4278, 0.7878, 0.6126], ["Zn", 0.0571, 0.7407, 0.4985], ["O", 0.4569, 0.6224, 0.1737], ["O", 0.8203, 0.801, 0.8859], ["Ba", 0.9883, 0.3763, 0.3472], ["Ba", 0.0506, 0.2212, 0.5686], ["Zn", 0.9844, 0.6313, 0.2853], ["Zn", 0.5507, 0.2613, 0.3912], ["N", 0.1946, 0.3933, 0.8398], ["N", 0.8077, 0.0596, 0.149], ["O", 0.4799, 0.2586, 0.8797], ["Ba", 0.6083, 0.202, 0.7437], ["Ba", 0.4177, 0.8155, 0.1766], ["O", 0.5466, 0.7738, 0.6966], ["O", 0.8286, 0.3263, 0.2311], ["Ba", 0.6211, 0.995, 0.2455], ["Ba", 0.9508, 0.9626, 0.3264], ["Ba", 0.6881, 0.8347, 0.5489], ["Zn", 0.1042, 0.2854, 0.8846], ["O", 0.0256, 0.8717, 0.9689], ["Ba", 0.3292, 0.1386, 0.2117], ["N", 0.1067, 0.1393, 0.9046], ["O", 0.3431, 0.6593, 0.6251], ["Ba", 0.8728, 0.4742, 0.0942], ["Ba", 0.623, 0.5784, 0.7149], ["Ba", 0.9358, 0.1538, 0.9989], ["O", 0.4676, 0.5999, 0.932], ["Ba", 0.2275, 0.8879, 0.3671], ["O", 0.2581, 0.735, 0.2598], ["O", 0.2347, 0.3113, 0.5226], ["Zn", 0.3062, 0.5983, 0.2321], ["Zn", 0.1026, 0.496, 0.8737], ["O", 0.1679, 0.1027, 0.6676], ["N", 0.05, 0.6193, 0.4182], ["O", 0.3125, 0.9404, 0.8027], ["O", 0.705, 0.3977, 0.665], ["N", 0.004, 0.595, 0.9014], ["O", 0.6056, 0.9636, 0.4368], ["O", 0.6701, 0.6335, 0.5098], ["O", 0.569, 0.2348, 0.5377], ["O", 0.0613, 0.8867, 0.4915], ["Zn", 0.2071, 0.6727, 0.6371], ["Ba", 0.4634, 0.5842, 0.4622], ["O", 0.4839, 0.4657, 0.6118], ["Zn", 0.8501, 0.6549, 0.882], ["Zn", 0.596, 0.3848, 0.5522], ["Zn", 0.1787, 0.5697, 0.3868], ["O", 0.3632, 0.0721, 0.0171], ["O", 0.9805, 0.1603, 0.3863], ["Zn", 0.3687, 0.6327, 0.0399], ["Zn", 0.7165, 0.3502, 0.3182], ["O", 0.5321, 0.8571, 0.9794], ["O", 0.57, 0.0947, 0.0595], ["O", 0.8602, 0.2043, 0.6741], ["Zn", 0.713, 0.0868, 0.0306], ["O", 0.4474, 0.1073, 0.6955], ["Zn", 0.948, 0.8795, 0.8446], ["Zn", 0.478, 0.987, 0.0003], ["Ba", 0.3958, 0.7673, 0.8503], ["Ba", 0.309, 0.152, 0.8267], ["O", 0.2685, 0.5363, 0.0907], ["N", 0.6133, 0.4222, 0.3911], ["Zn", 0.7921, 0.1833, 0.2206], ["N", 0.9615, 0.9767, 0.7308], ["Ba", 0.1111, 0.6908, 0.0732], ["O", 0.6687, 0.1968, 0.3165], ["Ba", 0.3851, 0.4187, 0.9297], ["Ba", 0.37, 0.1644, 0.527], ["Zn", 0.4637, 0.943, 0.4435], ["Ba", 0.8558, 0.4256, 0.8253], ["N", 0.3666, 0.9062, 0.5495], ["O", 0.4082, 0.2667, 0.3498], ["O", 0.1489, 0.0286, 0.2489], ["O", 0.771, 0.0845, 0.8943], ["Ba", 0.1612, 0.3845, 0.1137], ["Zn", 0.4683, 0.2001, 0.0146], ["O", 0.4075, 0.9726, 0.3079], ["Zn", 0.2721, 0.3512, 0.3819], ["Ba", 0.4611, 0.4195, 0.2218], ["Zn", 0.1002, 0.1525, 0.3052]]}, "structure_after_r2scan": {"lattice_angstrom": [[12.764, 0.161, -0.055], [0.161, 12.975, -0.048], [-0.055, -0.048, 13.032]], "sites_fractional": [["Ba", 0.8503, 0.8675, 0.0724], ["O", 0.7599, 0.5592, 0.95], ["Zn", 0.0613, 0.0847, 0.7779], ["Zn", 0.8203, 0.3268, 0.611], ["Zn", 0.7805, 0.7179, 0.2553], ["Ba", 0.7373, 0.1073, 0.5037], ["Ba", 0.6171, 0.6695, 0.0387], ["O", 0.8496, 0.6033, 0.7359], ["Zn", 0.6946, 0.5456, 0.3959], ["N", 0.0702, 0.7062, 0.6489], ["O", 0.8464, 0.9329, 0.4848], ["Ba", 0.1976, 0.9578, 0.9853], ["Zn", 0.8363, 0.0695, 0.7455], ["O", 0.1675, 0.2788, 0.2813], ["O", 0.2952, 0.7673, 0.02], ["O", 0.6821, 0.8012, 0.1915], ["O", 0.92, 0.3896, 0.5314], ["Zn", 0.011, 0.6488, 0.765], ["Zn", 0.4052, 0.9732, 0.681], ["Ba", 0.883, 0.5797, 0.5482], ["O", 0.8107, 0.587, 0.3129], ["N", 0.3006, 0.4984, 0.3482], ["Ba", 0.2881, 0.4369, 0.6463], ["Ba", 0.6624, 0.9094, 0.8258], ["O", 0.7104, 0.0167, 0.6784], ["O", 0.9815, 0.3468, 0.9784], ["O", 0.3853, 0.2987, 0.093], ["Zn", 0.9444, 0.9353, 0.5897], ["O", 0.9274, 0.7545, 0.2171], ["O", 0.0301, 0.5191, 0.196], ["Ba", 0.1751, 0.9142, 0.6616], ["Zn", 0.4314, 0.7903, 0.6127], ["Zn", 0.0582, 0.7414, 0.4988], ["O", 0.4568, 0.6174, 0.1702], ["O", 0.8211, 0.8032, 0.8834], ["Ba", 0.987, 0.3786, 0.349], ["Ba", 0.051, 0.2209, 0.5649], ["Zn", 0.981, 0.6322, 0.2878], ["Zn", 0.5515, 0.2615, 0.3925], ["N", 0.1943, 0.3891, 0.8354], ["N", 0.8114, 0.0572, 0.1493], ["O", 0.4822, 0.2574, 0.8804], ["Ba", 0.6119, 0.2013, 0.7443], ["Ba", 0.4195, 0.8127, 0.1746], ["O", 0.5498, 0.7774, 0.7002], ["O", 0.8275, 0.3261, 0.2296], ["Ba", 0.6207, 0.9991, 0.2455], ["Ba", 0.9496, 0.9624, 0.3243], ["Ba", 0.6903, 0.8362, 0.5506], ["Zn", 0.1024, 0.2859, 0.8848], ["O", 0.0231, 0.8756, 0.974], ["Ba", 0.3269, 0.139, 0.2093], ["N", 0.1083, 0.1396, 0.904], ["O", 0.3457, 0.6637, 0.6332], ["Ba", 0.8699, 0.4767, 0.0997], ["Ba", 0.6227, 0.5802, 0.714], ["Ba", 0.9393, 0.1554, 0.0041], ["O", 0.4668, 0.596, 0.9298], ["Ba", 0.2289, 0.8893, 0.3657], ["O", 0.2568, 0.7356, 0.2577], ["O", 0.233, 0.3116, 0.5177], ["Zn", 0.3048, 0.5979, 0.2302], ["Zn", 0.1049, 0.4967, 0.8713], ["O", 0.1683, 0.1048, 0.6681], ["N", 0.0479, 0.6185, 0.4208], ["O", 0.3194, 0.9413, 0.7996], ["O", 0.7036, 0.3946, 0.6705], ["N", 0.0091, 0.6002, 0.9035], ["O", 0.6083, 0.9657, 0.4362], ["O", 0.6672, 0.633, 0.5123], ["O", 0.5679, 0.2354, 0.5383], ["O", 0.0655, 0.8868, 0.492], ["Zn", 0.2068, 0.6741, 0.6403], ["Ba", 0.4593, 0.5838, 0.4656], ["O", 0.4808, 0.4664, 0.6125], ["Zn", 0.8514, 0.6569, 0.8821], ["Zn", 0.5957, 0.3838, 0.5549], ["Zn", 0.1781, 0.568, 0.3854], ["O", 0.3619, 0.0725, 0.0159], ["O", 0.9748, 0.161, 0.3843], ["Zn", 0.367, 0.6307, 0.0383], ["Zn", 0.7173, 0.349, 0.3209], ["O", 0.5306, 0.8532, 0.9776], ["O", 0.5705, 0.0893, 0.057], ["O", 0.8645, 0.2011, 0.6729], ["Zn", 0.7163, 0.0883, 0.0316], ["O", 0.4505, 0.1061, 0.6931], ["Zn", 0.9491, 0.8813, 0.8465], ["Zn", 0.4763, 0.9836, 0.9986], ["Ba", 0.3936, 0.7631, 0.8485], ["Ba", 0.3094, 0.1523, 0.8246], ["O", 0.2652, 0.5377, 0.0885], ["N", 0.613, 0.4215, 0.395], ["Zn", 0.7958, 0.1819, 0.2215], ["N", 0.966, 0.9744, 0.7316], ["Ba", 0.1112, 0.6933, 0.0759], ["O", 0.6726, 0.1962, 0.3188], ["Ba", 0.3842, 0.4177, 0.9304], ["Ba", 0.373, 0.1624, 0.5246], ["Zn", 0.4658, 0.9407, 0.4396], ["Ba", 0.8566, 0.4263, 0.8278], ["N", 0.3684, 0.9071, 0.5458], ["O", 0.4084, 0.2631, 0.3464], ["O", 0.1457, 0.0291, 0.2474], ["O", 0.7731, 0.089, 0.8956], ["Ba", 0.1602, 0.3856, 0.1136], ["Zn", 0.4676, 0.1981, 0.0135], ["O", 0.4085, 0.9708, 0.3043], ["Zn", 0.2724, 0.3505, 0.3787], ["Ba", 0.4625, 0.4173, 0.2213], ["Zn", 0.0949, 0.1537, 0.3026]]}, "run_times": ["r²SCAN and HSE06 on the channel's crystal in our DFT code (4 atoms): 11 s on 16 vCPUs (Intel Xeon).", "melt, quench and vibrations of the glass with PET-MAD, 6 runs (111 atoms): 1,650 to 3,143 s each on 4 vCPUs (AMD EPYC).", "r²SCAN relaxation of the glass in our DFT code, 6 runs (111 atoms): 178 to 2,429 s each on 16 vCPUs (AMD EPYC, Intel Xeon).", "levels of the glass in our DFT code, once with HSE06 and twice with dielectric-dependent PBE0, 6 runs (111 atoms): 497 to 896 s each on 16 vCPUs (AMD EPYC).", "melt and quench of the insulator on the channel with PET-MAD, 10 runs (291 atoms): 720 to 1,824 s each on 16 vCPUs (AMD EPYC, Intel Xeon).", "r²SCAN relaxation of the stack in our DFT code, 10 runs (381 atoms): 644 to 1,978 s each on 16 vCPUs (AMD EPYC, Intel Xeon)."]}